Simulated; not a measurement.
{"formula": "Bi2FePd3O8", "space_group": "P-1", "property": "magnetic moments under pressure", "method": {"name": "r²SCAN+U (U = 2.5 eV on Fe), from cells of slightly less and more volume with the shape and atoms relaxed, at 0 K", "program": "dft", "known_error": "In our tests of r²SCAN on three strongly magnetic metals, the net moment's fall with pressure was within 12% of the measured one in two of them, but three times too small in YFe₂, and in 29 crystals whose d ln m/d ln V was 1 or more, another meta-GGA found no magnetic order in half, and typically differed by a factor of two in the rest."}, "notes": ["The values leave out spin–orbit coupling.", "The remaining notes are on the crystal's structure and ground state.", "r²SCAN+U can choose the wrong magnetic order, or give one to a crystal that really has none."], "caution": "The crystal's structure or ground state is in some doubt; see the notes after the results.", "values": {"log_moment_slope_with_log_volume": -0.14, "hydrostatic_bulk_modulus_GPa": 98.5}, "structure": {"cell": {"a": 5.561, "b": 6.051, "c": 6.466, "alpha": 114.38, "beta": 96.94, "gamma": 110.21}, "sites": [["Bi", "2i", 0.3568, 0.745, 0.6522], ["Fe", "1a", 0, 0, 0], ["Pd", "1b", 0, 0, 0.5], ["Pd", "1c", 0, 0.5, 0], ["Pd", "1e", 0.5, 0.5, 0], ["O", "2i", 0.0214, 0.3681, 0.2427], ["O", "2i", 0.1434, 0.8939, 0.2278], ["O", "2i", 0.3383, 0.3578, 0.6477], ["O", "2i", 0.3764, 0.1495, 0.9935]], "relaxed_in": "r²SCAN+U (U = 2.5 eV on Fe)", "starting_structure": "a guess, made by putting other elements into another crystal's structure, and relaxing or resizing it with learned potentials"}, "ground_state": {"method": "r²SCAN+U", "program": "dft", "energy_above_hull_meV_per_atom": 0, "magnetic_order": "ferromagnetic", "kind_of_order_is_decided_in_this_method": false}, "notes_on_the_results": {"notes": ["With 2% less and more volume (steps of 0.02 in ln V), and the shape and atoms relaxed, in the same magnetic order, the pressure changes by +2.14 and −1.80 GPa, which is a bulk modulus of 98.5 GPa. Each 1% of volume changes a by 0.53%, b by 0.18% and c by 0.41%, and the angles too.", "The integral of the spin density's size, which is 0.36 μB per atom, changes by +0.34% when squeezed and by −0.21% when stretched, so d ln m/d ln V is −0.14. The net moment changes by +0.051 and −0.056 μB per formula unit.", "The remaining notes are on the crystal's structure and ground state.", "The magnetic order is undecided, since the lowest states are too close to rank with confidence.", "The ground state's Fermi level lies about 0.7 eV below a gap of about 0.4 eV, with 1 hole between them for every 14 atoms.", "The crystal comes out as a metal with its U, which suits insulators: a U favours moments, and an order of charges or orbitals that would open a gap can be missed."]}, "run_times": {"this_property": ["r²SCAN+U relaxation in a fixed cell, 9 runs (14 atoms, 576 k-points, spin-polarised): from 81 s (3 steps) to 2.5 min (5 steps) on 16 vCPUs (AMD EPYC), summing to 18 min."]}}